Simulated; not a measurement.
{"formula": "Ni3Pd", "space_group": "Pm-3m", "property": "surface energy and work function", "of": {"face": "(1 1 1)", "termination": "Ni3Pd, with Ni3Pd at 2.08 Å beneath it as cut"}, "method": {"name": "r²SCAN on a slab", "program": "dft", "known_error": "In our r²SCAN tests on four faces of Fe and Ni, work functions were 0.25 to 1.0 eV too low, and Fe's mean surface energy matched measurement; other magnets' are untested."}, "notes": ["The slab was started in the crystal's magnetic order, and no other was tried at the face.", "The surface stress is rough: in our test on one face of a metal, it went from 0.8 to 1.9 N/m with the mesh and the thickness.", "The moments are sizes, for each element's outermost atoms, however deep those lie. Each is within a sphere whose radius is about 0.4 of its atom's shortest bond, so a change in that bond at the face changes the value by that alone.", "The cut breaks 26.6 Ni–Ni (2.55 Å) and 26.6 Ni–Pd (2.55 Å) bonds per nm², for the two new faces together.", "The slab is bare and stoichiometric. A learned potential (PET-OMat) chose its cut and starting positions, from which r²SCAN relaxed it. A reconstruction may have been missed, and no other thickness was tried.", "The remaining notes are on the crystal's structure and ground state.", "r²SCAN can give a metal moments that are too large, or that the real one lacks, and can choose the wrong order."], "structure": {"cell": {"a": 3.608}, "sites": [["Ni", "3c", 0, 0.5, 0.5], ["Pd", "1a", 0, 0, 0]], "relaxed_in": "r²SCAN", "starting_structure": "a calculated one from the Alexandria database", "slab": {"atoms": 20, "thickness_A": 10.4, "surface_cell": {"a": 5.1, "b": 5.1, "gamma": 60.0}}}, "values": {"surface_energy_J_per_m2": 1.76, "work_function_eV": 4.73, "tensile_surface_stress_averaged_over_directions_N_per_m": 1.6, "outer_atoms_move_out_from_slab_middle_A": {"Ni": -0.05, "Pd": 0.05}, "moment_within_spheres_of_topmost_atoms_μB": {"Ni": 0.95, "Pd": 0.29}, "their_moment_within_spheres_in_the_crystal_μB": {"Ni": 0.88, "Pd": 0.31}}, "ground_state": {"method": "r²SCAN", "program": "dft", "energy_above_hull_meV_per_atom": 44, "magnetic_order": "ferromagnetic"}, "run_times": {"this_property": ["The learned potential PET-OMat, first guess at the structure, which DFT may not use (4 atoms): 13 s on 4 vCPUs (AMD EPYC).", "The learned potential PET-OMat, screening and relaxations of candidate slabs, 3 runs (at most 96 atoms): from 30 s (1 face) to 96 s (8 faces) on 16 vCPUs (AMD EPYC), summing to 2.7 min.", "r²SCAN relaxation in a fixed cell, 4 runs (spin-polarised, cell with vacuum): from 19 s (12 atoms, 100 k-points, 4 steps) to 2.3 min (40 atoms, 40 k-points, 6 steps) on 16 vCPUs (AMD EPYC), summing to 4.0 min.", "r²SCAN single point, 5 runs (spin-polarised): from 32 s (20 atoms, 121 k-points, cell with vacuum) to 3.0 min (40 atoms, 88 k-points, cell with vacuum) on 16 vCPUs (AMD EPYC), summing to 6.6 min.", "r²SCAN single point, 3 runs (4 atoms, spin-polarised): from 21 s (4,050 k-points) to 72 s (4,290 k-points) on 4 vCPUs (AMD EPYC), summing to 2.5 min.", "Together these used 3.7 vCPU-hours.", "These runs were for 4 cuts of its faces together."]}}